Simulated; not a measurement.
{"formula": "YbNiGe2", "space_group": "Immm", "property": "orbital make-up of the electronic states", "method": {"name": "r²SCAN, with Löwdin's projections of the states", "program": "our DFT code", "known_error": "In our tests on 61 crystals, our DFT code and VASP agreed within 0.05 eV on a centre and 1 point on a share nine times in ten, but another choice of orbitals often changes a share by 10 to 60% of itself, and typically moves a centre by 0.1 eV, or by 0.3 for an early metal's d and 0.7 for a metal's p."}, "notes": ["Our DFT code projects the states on free atoms' orbitals, made orthogonal by Löwdin's method, and our own script averages over energy, so counts and shares are approximate.", "A shell's centre is the mean energy of the middle 80% of its filled states, over all its element's atoms, and its marks are the means around their 10% and 90% points. Its count includes its share of the bonds, so a formally empty shell has one too.", "Energies are from the Fermi level, and states are counted down to −12 eV, or −17 for Yb 5d, Ge 4s and Ge 4p. A shell may have gaps between its marks, so its centre is a mean and needn't be a level. Weight in a distant band can pull a mark far out, and the centre too.", "Densities of states are of both spins, and are converged to about 5%, except beside narrow peaks and in dips. Those at the Fermi level are averaged over about 0.1 eV, so beside a steep edge they take in its tail.", "The rest of the states lies in shells that aren't named, such as most elements' outer s, or in no orbital, as between the atoms. Most metals' empty p shells aren't projected on, so their neighbours' counts and shares take in part of that weight.", "The d shell of Yb is wide enough to take in part of the neighbours' states, so its weight in the filled states and at the Fermi level can be too high.", "These states are calculated without spin–orbit coupling, which would split Yb 4f.", "The remaining notes are on the crystal's structure and ground state.", "A real form can lie above another if it is made at high pressure or temperature. DFT can also misrank two forms, as r²SCAN puts rutile above anatase, and hcp Co above bcc.", "r²SCAN binds trivalent Yb too weakly, by about 0.6 eV for each Yb atom beyond its usual error, and divalent YbCl₂ by 0.4, in our tests against measurement. It also puts Yb's filled 4f levels too high, which narrows the gap of a compound of divalent Yb or closes it."], "caution": "The crystal's structure or ground state is in some doubt; see the notes after the results.", "values": {"filled_shells": {"Yb 5d": {"electrons_per_atom": 2.1, "centre_eV": -4.11, "lower_mark_eV": -9.9, "upper_mark_eV": -0.6}, "Yb 4f": {"electrons_per_atom": 13.7, "centre_eV": -0.31, "lower_mark_eV": -0.5, "upper_mark_eV": -0.2}, "Ni 3d": {"electrons_per_atom": 8.9, "centre_eV": -2.22, "lower_mark_eV": -3.5, "upper_mark_eV": -1.1}, "Ge 4s": {"electrons_per_atom": 1.3, "centre_eV": -8.72, "lower_mark_eV": -11.1, "upper_mark_eV": -3.8}, "Ge 4p": {"electrons_per_atom": 2.8, "centre_eV": -3.17, "lower_mark_eV": -6.9, "upper_mark_eV": -0.8}}, "states_at_the_fermi_level_per_eV_per_atom": 0.62, "mean_states_per_eV_per_atom_in_ranges_from_the_fermi_level": {"−1.5 to 0 eV": 2.86, "−0.3 to 0 eV": 5.33, "0 to 0.3 eV": 0.43, "0 to 1.5 eV": 0.35}, "shares_at_the_fermi_level_percent": {"Yb 4f": 53, "Ge 4p": 18, "Ni 3d": 13, "Yb 5d": 12, "Ge 4s": 2, "the rest": 2}, "states_at_the_fermi_level_per_eV_per_atom_of_its_element": {"Yb 5d": 0.29, "Yb 4f": 1.32, "Ni 3d": 0.31, "Ge 4s": 0.026, "Ge 4p": 0.22}}, "structure": {"cell": {"a": 4.18, "b": 8.505, "c": 15.626}, "sites": [["Yb", "4g", 0, 0.2393, 0], ["Yb", "4i", 0, 0, 0.2057], ["Ni", "8l", 0, 0.25, 0.3514], ["Ge", "4i", 0, 0, 0.4185], ["Ge", "4j", 0.5, 0, 0.0781], ["Ge", "8l", 0, 0.3422, 0.1957]], "relaxed_in": "r²SCAN", "starting_structure": "a measured one from the Crystallography Open Database"}, "ground_state": {"method": "r²SCAN", "program": "our DFT code", "energy_above_hull_meV_per_atom": 19, "magnetic_order": "none"}, "notes_on_the_results": {"notes": ["Within 1.5 eV of the Fermi level the density of states, per eV and atom and averaged over about 0.1 eV, is highest (13.42) at −0.30 eV. It stays above half of that from −0.42 to −0.18 eV. Within 1.5 eV of the Fermi level it is lowest (0.27) at +1.25 eV.", "The remaining notes are on the crystal's structure and ground state.", "The crystal lies 19 meV per atom above another structure of this formula, one built by analogy with a form of HoNiGe₂, in space group Cmcm.", "Spin–orbit coupling takes the ground state's density of states at the Fermi level from 0.62 to 1.65 per eV per atom. So large a change may come from a sharp peak, and is then unreliable."]}, "run_times": {"this_property": ["Our DFT code, r²SCAN single point with density of states (16 atoms, 9×9×9 k-mesh, 16×16×16 k-mesh for the density of states): 3.4 min on 16 vCPUs (AMD EPYC)."]}}